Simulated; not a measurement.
{"formula": "Cd2SiAs4", "space_group": "Pnma", "property": "point defect", "of": {"defect": "As vacancy", "site": ["As", "4c", 0.1049, 0.25, 0.9625]}, "method": {"name": "DD-RSH-CAM supercell at one k-point, with the atoms held where r²SCAN left them after a search in PBEsol, and corrected for its size", "program": "VASP 6.6.1, with our DFT code for the band gap and the permittivities, and pydefect 0.10.1 for the correction"}, "caution": "Some of these results are doubtful; see the notes after them.", "values": {"host_band_gap_eV": 0.77, "further_charges_may_be_stable": true}, "structure": {"cell": {"a": 7.279, "b": 7.362, "c": 12.652}, "sites": [["Cd", "8d", 0.0986, 0.0158, 0.13], ["Si", "4c", 0.4187, 0.25, 0.9195], ["As", "4c", 0.1049, 0.25, 0.9625], ["As", "4c", 0.1099, 0.25, 0.4264], ["As", "8d", 0.0389, -0.005, 0.673]], "relaxed_in": "r²SCAN", "starting_structure": "a guess, made by putting other elements into another crystal's structure, and relaxing or resizing it with learned potentials"}, "ground_state": {"method": "r²SCAN", "program": "our DFT code", "energy_above_hull_meV_per_atom": 6, "magnetic_order": "none"}, "notes_on_the_results": {"notes": ["Charges from +3 to −3 were calculated, in a supercell of 56 atoms whose images lie 10.4 Å apart. There, at one mean-value k-point, away from Γ, VASP relaxed 19 defect structures with PBEsol, and then, with r²SCAN, the best at each charge that the defect held. A relaxation stops, often at its first step in the second functional, once it is predicted to gain under 4 meV more in the first or 8 meV in the second, and that gain is counted. One that runs out of steps may have up to 50 meV left. The size correction (after Kumagai and Oba) uses a static permittivity of 15.3 to 17.7 by axis. Of three sites it is on the one that is lowest at a charge of +1, by 0.05 and 0.53 eV in PBEsol. Its other charges were started only there, and on another site its levels may differ.", "VASP then ran DD-RSH-CAM on five of the defect's structures and on the perfect cell, with the atoms held. Those are the states that were stable in r²SCAN or might become so, and the hybrid hasn't tested any other charge. The valence-band top is the perfect cell's highest level, moved by r²SCAN's step from its k-point to the true top, and the gap of 0.8 eV is DD-RSH-CAM's by our DFT code. DD-RSH-CAM's share of exact exchange falls from 100% at short range to 8% at long range, which is the inverse of the crystal's electronic permittivity, and is half way between at 0.4 Å.", "As the Fermi level rises through the gap, the defect's charge seems to go from +1 to 0, then −1, then −2. (+1/0) lies 0.30 eV above the valence-band top and 0.48 eV below the conduction-band bottom. (0/−1) lies 0.37 eV above the valence-band top and 0.40 eV below the conduction-band bottom. (−1/−2) lies 0.66 eV above the valence-band top and 0.11 eV below the conduction-band bottom.", "Counting from the valence-band top, the study from r²SCAN's energies, in HSE06's gap of 0.8 eV, has (+1/0) at 0.10 eV; (0/−1) at 0.25 eV; (−1/−2) at 0.49 eV; (−2/−3) at 0.71 eV. That puts (+1/0) 0.68 eV, (0/−1) 0.52 eV, (−1/−2) 0.28 eV and (−2/−3) 0.06 eV below HSE06's conduction-band bottom.", "At a charge of +1, its nearest Si (at first 2.35 Å away) moves about 0.35 Å inwards, and its 4 nearest Cd (at first 2.73 Å away) move by up to 0.3 Å outwards. At a charge of 0, with one unpaired electron and 47% of the atoms' spin on two Cd and one Si, its nearest Si (at first 2.35 Å away) moves about 0.3 Å inwards, and its 4 nearest Cd (at first 2.73 Å away) move by up to 0.3 Å outwards and 0.3 Å inwards. At a charge of −1, its nearest Si (at first 2.35 Å away) moves about 0.1 Å inwards, and its 4 nearest Cd (at first 2.73 Å away) move about 0.35 Å inwards. At a charge of −2, with one unpaired electron and 44% of the atoms' spin on two Cd and one Si, its nearest Si (at first 2.35 Å away) moves about 0.15 Å inwards, and its 4 nearest Cd (at first 2.73 Å away) move about 0.4 Å inwards.", "That near the conduction-band bottom, and at so high a charge, (−1/−2) may not lie in the gap at all, given the error of the correction for the cell's size.", "The study in r²SCAN has these doubts, which the hybrid hasn't tested. A separate search, for the crystal's doping limits, found this defect lower, with a formation energy at the valence-band top of 2.10 eV at a charge of −1, though perhaps on another site. So a stable charge or a level may be missing or wrong here.", "The charge 0 is stable by only 0.04 eV, which is within this method's error, so it may not be stable at all.", "The remaining notes are on the crystal's structure and ground state.", "At its size, the gap in r²SCAN is typically 20 to 40% too narrow, by our tests, and can be under half the real one."], "on_the_method": {"known_error": "This sort of defect wasn't checked systematically, but donors' levels deeper than 0.1 eV were 0.4 eV from measured ones on average, and anion vacancies' 0.2 eV."}}, "run_times": {"this_property": ["Our DFT code, r²SCAN DFPT permittivity and Born charges with their ground state (28 atoms, 36 k-points, 144-point k-mesh for the density and further k-points of its own for the field's response): 8.9 min on 16 vCPUs (AMD EPYC).", "Our DFT code, RPA@r²SCAN dielectric matrix at one q-point with its ground state (28 atoms, 2 k-points, 2,828 empty bands, 100 eV screening cutoff): 5.4 min on 16 vCPUs (Intel Xeon).", "Our DFT code, DD-RSH-CAM single point (28 atoms, 24 k-points): 6.6 min on 32 vCPUs (Intel Xeon).", "Our DFT code, DD-RSH-CAM's screened stand-in single point with band energies (28 atoms, 24 k-points, bands at 4 k-points): 7.2 min on 32 vCPUs (Intel Xeon).", "Our DFT code, r²SCAN single point (28 atoms, 18 k-points): 19 s on 4 vCPUs (Intel Xeon).", "Our DFT code, HSE06 single point with band energies (28 atoms, 24 k-points, bands at 4 k-points): 5.4 min on 32 vCPUs (Intel Xeon).", "Our DFT code, r²SCAN single point with band energies (28 atoms, 32 k-points, bands at 4 k-points): 17 s on 16 vCPUs (Intel Xeon).", "Our DFT code, r²SCAN DFPT Γ-point phonons, permittivity and Born charges with their ground state (28 atoms, 36 k-points, 144-point k-mesh for the density and further k-points of its own for the field's response): 10 min on 16 vCPUs (Intel Xeon).", "pydefect, finite-size charge corrections, 25 runs: 2 to 3 s each on 4 vCPUs, summing to 59 s.", "Its runs, timed or not, include those on the perfect crystal, and the semilocal search for the defect's structures."]}}